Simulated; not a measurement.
{"material": "amorphous SiO₂/largely crystalline HfO₂ with an oxide layer of 50% Dy and 50% Gd, at 3.6×10¹⁴ cations/cm²", "family": "thinner and thicker dipole layers between amorphous silica and largely crystalline hafnia", "design": {"dopant": "Dy", "codopant": "Gd", "share": 50, "cations": 4}, "added_cations_1e14_per_cm2": {"Dy": 1.81, "Gd": 1.81}, "method": "Learned potentials made this structure. NEP89 quenched the two films, and PET-MAD relaxed them, and then, with every mass set to 25 u, melted the middle of the stack at 5000 K, held it at 3200 K for 4.5 ps, cooled it to 1400 K in 9 ps and then to 100 K, and relaxed it. r²SCAN in VASP at 420 eV (PAW, Γ point, dipole correction) then relaxed it for up to 12 steps, towards 0.12 eV/Å. Atoms tagged 0 stayed where the potentials put them, and those tagged 2 moved as one body. A threshold shift is the vacuum step of a blank, which is the same stack with a layer of HfO₂, less this stack's. The learned potential is poor for open 4f shells, so it melted Y in place of Dy, and only the DFT relaxation tells the two apart. There Dy is trivalent, with its 4f electrons held in the core, so their levels are left out of the gap. The learned potential is poor for open 4f shells, so it melted Y in place of Gd, and only the DFT relaxation tells the two apart. There Gd is trivalent, with its 4f electrons held in the core, so their levels are left out of the gap. Our DFT code has no PAW file of Eu, Gd or Yb with 4f in the core, so VASP calculated these cells. The undoped ones are our DFT code's. The blank's layer has as many cations as this one. What HSE06 adds to the blank is taken from a blank with eight. No cell was tested for whether bonds still join the silica to the hafnia.", "check_against_measurements": "At this dose the method failed its check. With La, Al and Y, mean shifts from the blank were 0.165 V off, where predicting no shift gives 0.166, though the three came out in the measured order. From the stack with no layer, which wasn't the check's zero, they were 0.05 V off. The measured values were interpolated or scaled from other doses, and the other elements and quantities are unchecked at this one. Measured with Dy alone, in other stacks: about −0.25 V from a 1 nm cap, of which an unknown share reached the interface (Van Elshocht et al., Journal of Vacuum Science and Technology B 27, 209, 2009). Measured with Gd alone, in other stacks: about −0.35 V from a cap of unknown dose, though +0.11 V without the gate's silicon overlayer (Caraveo-Frescas et al., Applied Physics Letters, 2012).", "limits": "There is no silicon channel, gate metal or fixed charge, and the layer was put at the interface by hand. The potentials have no explicit long-range electrostatics. PET-MAD's energies favour large dipoles more than r²SCAN's do, so it probably exaggerates differences between layers. The slab's free faces can set its gap. The melt's height is fixed by an assumed volume for each oxide, which the added thickness mostly repeats.", "note": "This is one small glass. Its step scatters from glass to glass by 0.6 to 1.2 V, depending on the layer, so only the mean of many is a prediction. A state's shares are of its weight inside VASP's PAW spheres, and another division would give other shares.", "caution": "Some of these results are doubtful; see the notes after them.", "zero_of_the_shifts": "The blank only adds HfO₂ to HfO₂, which should shift nothing, yet its vacuum step lies 0.21 ± 0.05 V from that of the stack with no layer, for an unknown cause. So the zero of these shifts is unsure by about that much, and those from the blank were mostly more negative than the measured ones.", "threshold_shift_of_all_cells_V": {"mean": -0.305, "standard_error": 0.072, "cells": 127, "mean_from_the_stack_with_no_layer": -0.09}, "r2SCAN": {"vacuum_step_hafnia_less_silica_eV": -2.361, "slab_gap_eV": 3.874, "highest_filled_state_shares": {"Si": 0.0, "O": 0.95, "Hf": 0.01, "Gd": 0.03, "Dy": 0.01}, "lowest_empty_state_shares": {"Si": 0.0, "O": 0.15, "Hf": 0.85, "Gd": 0.0, "Dy": 0.0}, "threshold_shift_V": 0.802, "largest_force_left_eV_per_angstrom": 0.086, "dopants": {"Dy": {"effective_coordination_number": 4.56, "oxygen_bond_angstrom": 2.224, "share_of_its_oxygens_on_Si": 0.55, "share_of_its_oxygens_on_Hf": 0.45}, "Gd": {"effective_coordination_number": 5.07, "oxygen_bond_angstrom": 2.282, "share_of_its_oxygens_on_Si": 0.69, "share_of_its_oxygens_on_Hf": 0.54}}, "Si_O_Si_bridges": 41, "oxygens_on_one_Si": 14, "O_O_bonds": 0}, "structure_from_the_learned_potentials": {"cell_angstrom": [10.5, 10.5, 28.0], "elements": "Si O Si O Si O Si Si O O O Si O Si O O O Si O O O O Si O Si O O O O Si O O O O O O Si Si Si Si Si O O O O O Si O O O O O O O O O Si O O O Si Si O O O Si O Si O O Si Si O O Hf Hf O O Hf O Hf O O O O Hf Hf O Hf O Hf O O Hf O O O O O Hf O Hf O O O O Hf O O O O Hf O O Hf O O Hf Hf O O Hf O Hf Hf O Hf O O O Hf O O O Hf O O O O O O Hf Hf O Gd O Dy O Gd O O O Dy O", "tags": "0101000011111101111111011001100100101110100001111000001000010100110100101212211221211221122211122111212111112212111122111222121212212212221212221111111111", "positions_angstrom": [[3.743, 9.258, 7.362], [5.341, 3.37, 11.118], [0.996, 9.025, 6.52], [6.566, 10.011, 12.092], [5.669, 6.847, 7.528], [3.729, 0.395, 7.575], [1.188, 6.043, 6.201], [9.689, 3.949, 5.969], [8.929, 9.17, 12.844], [2.746, 7.395, 13.304], [9.72, 1.31, 14.104], [8.584, 0.227, 8.957], [1.54, 7.813, 10.747], [1.587, 4.147, 10.775], [6.398, 7.084, 8.953], [8.456, 6.266, 14.267], [5.166, 1.626, 13.095], [7.461, 6.395, 15.53], [0.267, 4.639, 9.996], [8.706, 0.064, 10.56], [4.449, 4.182, 13.468], [3.486, 1.542, 10.777], [3.985, 4.706, 6.322], [0.764, 9.775, 14.462], [5.892, 0.211, 13.423], [5.349, 4.508, 5.396], [6.988, 3.467, 7.23], [1.159, 2.614, 11.163], [4.252, 2.772, 17.116], [10.188, 5.199, 8.635], [9.614, 4.097, 7.596], [1.805, 0.901, 12.854], [8.946, 6.193, 8.919], [3.477, 3.138, 6.56], [1.87, 5.338, 11.866], [4.702, 2.614, 8.642], [5.512, 3.194, 12.747], [10.074, 6.498, 14.461], [4.166, 2.884, 10.136], [4.295, 1.884, 7.258], [0.777, 0.86, 14.141], [2.595, 9.152, 6.212], [4.532, 5.652, 7.572], [8.241, 4.316, 5.264], [0.747, 9.041, 8.131], [2.978, 3.998, 9.962], [1.616, 6.938, 12.186], [8.35, 9.086, 8.469], [0.216, 6.909, 13.045], [8.18, 1.117, 6.226], [0.695, 7.567, 5.853], [9.844, 1.242, 8.235], [0.072, 10.287, 6.032], [0.232, 5.026, 5.383], [1.594, 10.383, 10.319], [2.716, 5.594, 5.797], [6.854, 4.629, 6.078], [5.634, 1.477, 6.445], [7.288, 1.22, 8.636], [6.787, 2.842, 16.783], [9.772, 1.103, 6.584], [8.025, 9.444, 11.582], [5.046, 8.304, 7.025], [3.22, 8.6, 8.755], [7.953, 8.02, 10.766], [7.975, 7.578, 9.213], [6.85, 6.189, 6.588], [1.759, 8.944, 9.513], [0.929, 5.877, 7.812], [10.278, 2.436, 5.785], [1.979, 1.193, 11.252], [7.044, 1.832, 7.14], [4.389, 8.378, 18.974], [3.1, 3.036, 20.723], [5.607, 1.251, 17.496], [1.851, 6.528, 22.31], [5.954, 4.782, 22.734], [8.346, 5.944, 16.888], [2.974, 9.97, 18.591], [0.704, 4.778, 22.736], [1.851, 3.03, 22.31], [1.811, 1.196, 18.742], [8.349, 3.029, 20.724], [7.01, 1.308, 18.953], [1.383, 1.602, 15.47], [9.763, 8.278, 21.206], [7.101, 3.03, 22.31], [4.307, 10.219, 17.003], [2.973, 2.923, 18.649], [0.706, 8.278, 22.73], [4.513, 8.282, 21.205], [5.628, 10.032, 20.92], [4.308, 1.242, 19.117], [5.394, 4.509, 17.174], [3.603, 5.268, 16.555], [0.706, 1.28, 22.733], [8.348, 6.533, 20.723], [9.558, 1.333, 19.03], [10.168, 7.684, 15.624], [5.629, 8.518, 17.174], [3.147, 4.783, 22.682], [7.582, 6.324, 18.78], [0.377, 6.526, 20.92], [5.672, 6.482, 17.828], [1.949, 8.225, 18.818], [3.76, 7.766, 16.352], [8.236, 10.06, 18.601], [7.1, 8.312, 18.692], [0.379, 3.03, 20.92], [3.097, 10.029, 20.722], [9.608, 10.16, 17.037], [9.764, 4.778, 21.207], [3.968, 4.762, 19.006], [6.749, 4.46, 18.818], [0.459, 1.327, 17.254], [1.623, 9.875, 17.002], [8.398, 1.284, 22.681], [1.85, 10.028, 22.307], [0.404, 8.303, 17.497], [9.412, 2.879, 16.86], [1.193, 6.31, 17.578], [9.764, 1.281, 21.206], [5.955, 1.28, 22.735], [7.099, 6.531, 22.309], [8.172, 2.949, 18.568], [3.148, 8.28, 22.68], [3.251, 6.647, 18.18], [3.148, 1.282, 22.675], [9.606, 8.36, 19.008], [8.395, 4.781, 22.678], [4.513, 4.781, 21.206], [9.369, 4.786, 18.964], [8.399, 8.281, 22.682], [8.348, 10.032, 20.724], [10.468, 4.781, 17.123], [5.627, 3.031, 20.921], [3.098, 6.531, 20.723], [5.956, 8.283, 22.733], [1.292, 3.42, 17.697], [0.375, 10.029, 20.92], [4.79, 9.761, 14.119], [4.516, 1.28, 21.204], [7.102, 10.03, 22.311], [5.627, 6.532, 20.919], [8.897, 9.613, 14.826], [6.159, 5.415, 15.427], [2.907, 9.317, 14.947], [0.12, 5.129, 15.152], [3.994, 5.894, 14.515], [7.116, 0.573, 14.485], [7.022, 3.459, 13.251], [6.984, 7.931, 15.683], [8.053, 2.546, 14.792], [6.865, 10.192, 17.054]]}, "structure_after_r2SCAN": {"cell_angstrom": [10.5, 10.5, 28.0], "elements": "Si O Si O Si O Si Si O O O Si O Si O O O Si O O O O Si O Si O O O O Si O O O O O O Si Si Si Si Si O O O O O Si O O O O O O O O O Si O O O Si Si O O O Si O Si O O Si Si O O Hf Hf O O Hf O Hf O O O O Hf Hf O Hf O Hf O O Hf O O O O O Hf O Hf O O O O Hf O O O O Hf O O Hf O O Hf Hf O O Hf O Hf Hf O Hf O O O Hf O O O Hf O O O O O O Hf Hf O Gd O Dy O Gd O O O Dy O", "tags": "0101000011111101111111011001100100101110100001111000001000010100110100101212211221211221122211122111212111112212111122111222121212212212221212221111111111", "positions_angstrom": [[3.743, 9.258, 7.362], [5.376, 3.399, 11.019], [0.996, 9.025, 6.52], [6.709, 9.956, 12.009], [5.669, 6.847, 7.528], [3.729, 0.395, 7.575], [1.188, 6.043, 6.201], [9.689, 3.949, 5.969], [9.085, 9.096, 12.746], [2.843, 7.396, 13.18], [9.861, 1.155, 13.946], [8.592, 0.22, 8.925], [1.575, 7.816, 10.679], [1.607, 4.135, 10.744], [6.398, 7.084, 8.953], [8.669, 5.959, 14.024], [5.238, 1.519, 12.892], [7.657, 6.152, 15.26], [0.274, 4.638, 10.0], [8.805, 0.038, 10.511], [4.516, 3.99, 13.383], [3.516, 1.55, 10.71], [3.985, 4.706, 6.322], [0.893, 9.61, 14.343], [6.015, 0.168, 13.298], [5.349, 4.508, 5.396], [6.988, 3.467, 7.23], [1.206, 2.61, 11.195], [4.59, 2.564, 16.806], [10.188, 5.199, 8.635], [9.614, 4.097, 7.596], [1.928, 0.74, 12.725], [8.946, 6.193, 8.919], [3.477, 3.138, 6.56], [1.994, 5.327, 11.806], [4.702, 2.614, 8.642], [5.602, 3.087, 12.607], [10.251, 6.327, 14.278], [4.167, 2.909, 10.097], [4.295, 1.884, 7.258], [0.906, 0.684, 13.994], [2.595, 9.152, 6.212], [4.532, 5.652, 7.572], [8.241, 4.316, 5.264], [0.747, 9.041, 8.131], [2.961, 3.986, 9.881], [1.71, 6.931, 12.07], [8.334, 9.085, 8.431], [0.31, 6.871, 12.886], [8.18, 1.117, 6.226], [0.695, 7.567, 5.853], [9.844, 1.242, 8.235], [0.072, 10.287, 6.032], [0.232, 5.026, 5.383], [1.605, 10.406, 10.221], [2.716, 5.594, 5.797], [6.854, 4.629, 6.078], [5.634, 1.477, 6.445], [7.288, 1.22, 8.636], [7.115, 2.705, 16.53], [9.772, 1.103, 6.584], [8.159, 9.393, 11.51], [5.046, 8.304, 7.025], [3.22, 8.6, 8.755], [8.012, 7.977, 10.726], [7.984, 7.566, 9.172], [6.85, 6.189, 6.588], [1.766, 8.953, 9.472], [0.929, 5.877, 7.812], [10.278, 2.436, 5.785], [2.023, 1.176, 11.167], [7.044, 1.832, 7.14], [4.705, 8.178, 18.694], [3.443, 2.828, 20.397], [5.957, 1.048, 17.132], [2.194, 6.32, 21.983], [6.297, 4.575, 22.407], [8.543, 5.69, 16.608], [3.308, 9.775, 18.296], [1.048, 4.571, 22.41], [2.195, 2.823, 21.983], [2.173, 1.008, 18.474], [8.692, 2.822, 20.397], [7.344, 1.094, 18.595], [1.567, 1.46, 15.272], [10.106, 8.071, 20.879], [7.444, 2.823, 21.984], [4.648, 10.017, 16.748], [3.322, 2.719, 18.336], [1.05, 8.071, 22.403], [4.857, 8.075, 20.879], [5.972, 9.824, 20.594], [4.677, 1.052, 18.794], [5.682, 4.325, 16.916], [3.85, 5.061, 16.362], [1.05, 1.073, 22.406], [8.691, 6.326, 20.396], [9.875, 1.158, 18.756], [10.308, 7.475, 15.47], [5.904, 8.308, 16.888], [3.491, 4.576, 22.355], [7.862, 6.131, 18.493], [0.72, 6.319, 20.594], [5.961, 6.294, 17.542], [2.255, 8.047, 18.546], [4.0, 7.586, 16.127], [8.533, 9.844, 18.318], [7.399, 8.113, 18.384], [0.722, 2.823, 20.593], [3.441, 9.822, 20.395], [9.944, 9.964, 16.849], [10.107, 4.571, 20.88], [4.312, 4.541, 18.73], [7.049, 4.275, 18.56], [0.758, 1.149, 17.062], [1.94, 9.705, 16.751], [8.742, 1.076, 22.355], [2.193, 9.821, 21.98], [0.714, 8.128, 17.231], [9.731, 2.72, 16.619], [1.496, 6.13, 17.306], [10.107, 1.074, 20.879], [6.299, 1.073, 22.408], [7.443, 6.324, 21.982], [8.469, 2.776, 18.275], [3.492, 8.073, 22.354], [3.526, 6.452, 17.927], [3.491, 1.075, 22.348], [9.912, 8.132, 18.722], [8.738, 4.574, 22.352], [4.857, 4.574, 20.88], [9.691, 4.597, 18.664], [8.742, 8.074, 22.355], [8.691, 9.825, 20.398], [10.8, 4.574, 16.87], [5.971, 2.824, 20.595], [3.442, 6.324, 20.396], [6.3, 8.076, 22.406], [1.618, 3.233, 17.458], [0.718, 9.822, 20.593], [4.984, 9.652, 13.997], [4.859, 1.073, 20.878], [7.445, 9.823, 21.984], [5.97, 6.325, 20.592], [8.953, 9.495, 14.75], [6.343, 5.202, 15.157], [3.078, 9.164, 14.707], [0.41, 4.979, 14.909], [4.08, 5.756, 14.32], [7.196, 0.616, 14.384], [7.124, 3.336, 13.044], [7.199, 7.699, 15.383], [8.299, 2.523, 14.523], [7.22, 9.947, 16.731]]}, "notes_on_the_results": {"known_limit": "Where our DFT code holds a lanthanide's 4f shell in the core, it uses pslibrary's PAW files with an added f projector. That projector was set by agreement with VASP, so a repeat in VASP isn't wholly independent. "}, "run_times": ["melt and quench of 2 cells with the learned potential PET-MAD, 64 runs (154 atoms): 1,922 to 4,210 s each on 4 vCPUs (AMD EPYC, Intel Xeon).", "r²SCAN relaxation in VASP, 128 runs (154 atoms): 624 to 10,352 s each on 16 vCPUs (AMD EPYC, Intel Xeon).", "HSE06 single point in VASP, 4 runs (154 atoms): 999 to 1,909 s each on 16 vCPUs (AMD EPYC, Intel Xeon)."]}